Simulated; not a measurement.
{"formula": "AgMg2GaTe4", "space_group": "I-42m", "property": "core-level shift in X-ray photoemission", "of": {"line": "Te 3d", "reference": "NiTe₂, in space group 164"}, "method": {"name": "r²SCAN without spin–orbit coupling, with a core electron taken out of one atom in a supercell of 64 atoms, and the valence electrons relaxed (ΔSCF). Our own script subtracts the reference crystal's result", "program": "VASP 6.6.1, with our DFT code and pydefect 0.10.1 for a charged supercell's images", "known_error": "In our tests on 31 lines of mostly covalent crystals with a gap and no oxygen or halogen, it missed the measured shifts by 0.3 eV on average, usually too high, and by about 0.9 in diamond, AlN and ZnS, while in ionic oxides most shifts were about 1 eV too high."}, "notes": ["The hole leaves the supercell charged. The screening part includes a correction of +0.24 eV for its periodic images, with the electrons' permittivity of 6.6 to 6.8 that our DFT code gives in r²SCAN.", "Counted from the valence band's top, as the known error's measurements of such crystals are too, a shift tells as much of that top as of the atom's charge. Counted from the Fermi level, as most spectra are, the line would lie higher by up to that top's real distance from the conduction band. The top is r²SCAN's, whose error differs between kinds of state, so a small shift between two crystals with unlike tops may be the functional's.", "If the valence band's top is mainly of the p states of Te, spin–orbit coupling would raise it, and the shift with it, by tenths of an eV.", "A positive shift is a higher binding energy than the reference's. The initial-state part is from the level's depth in the ground state, and the screening part is positive where the hole is screened less well than in the reference. Satellites, vibrations and surfaces are left out.", "The level's depth is from the crystal's own cell, and the screening part from two runs of the supercell with the same settings, with the hole and without. There the hole's atom is a species of its own, and the others may have softer PAW files.", "The reference was calculated at its measured structure.", "The remaining notes are on the crystal's structure and ground state.", "r²SCAN+rVV10 puts Cu's and Ag's filled d levels too high, so such a compound's gap is typically 0.6 to 1.1 eV too narrow, and can close.", "With spin–orbit coupling a gap in r²SCAN+rVV10 is usually too narrow, so it needn't be nearer the real one than the gap without."], "structure": {"cell": {"a": 6.403, "c": 12.398}, "sites": [["Ag", "2a", 0, 0, 0], ["Mg", "4d", 0, 0.5, 0.25], ["Ga", "2b", 0, 0, 0.5], ["Te", "8i", 0.2383, 0.2383, 0.3792]], "relaxed_in": "r²SCAN+rVV10", "starting_structure": "a calculated one from the Alexandria database"}, "values": {"binding_energy_from_the_valence_band_top_eV": 572.07, "binding_energy_shift_eV": -0.55, "initial_state_part_eV": -1.66, "screening_part_eV": 1.11, "counted_from": "the valence band's top", "reference_counted_from": "the Fermi level"}, "ground_state": {"method": "r²SCAN+rVV10", "program": "our DFT code", "energy_above_hull_meV_per_atom": 15, "magnetic_order": "none"}, "run_times": {"this_property": ["Our DFT code, r²SCAN DFPT permittivity and Born charges with their ground state (8 atoms, 75 k-points, 7×7×7 k-mesh for the density and further k-points of its own for the field's response): 52 s on 16 vCPUs (Intel Xeon).", "pydefect, image-charge correction: 2 s on 4 vCPUs (Intel Xeon).", "Its runs, timed or not, include those on its reference."]}}